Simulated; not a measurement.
{"formula": "Cu2Au2Sn", "space_group": "P4/mbm", "property": "orbital make-up of the electronic states", "method": {"name": "r²SCAN, with Löwdin's projections of the states", "program": "our DFT code", "known_error": "In our tests on 61 crystals, our DFT code and VASP agreed within 0.05 eV on a centre and 1 point on a share nine times in ten, but another choice of orbitals often changes a share by 10 to 60% of itself, and typically moves a centre by 0.1 eV, or by 0.3 for an early metal's d and 0.7 for a metal's p."}, "notes": ["Our DFT code projects the states on free atoms' orbitals, made orthogonal by Löwdin's method, and our own script averages over energy, so counts and shares are approximate.", "A shell's centre is the mean energy of the middle 80% of its filled states, over all its element's atoms, and its marks are the means around their 10% and 90% points. Its count includes its share of the bonds, so a formally empty shell has one too.", "Energies are from the Fermi level, and states are counted down to −12 eV, or −17 for Sn 5s and Sn 5p. A shell may have gaps between its marks, so its centre is a mean and needn't be a level. Weight in a distant band can pull a mark far out, and the centre too.", "Densities of states are of both spins, and are converged to about 5%, except beside narrow peaks and in dips. Those at the Fermi level are averaged over about 0.1 eV, so beside a steep edge they take in its tail.", "The rest of the states lies in shells that aren't named, such as most elements' outer s, or in no orbital, as between the atoms. Most metals' empty p shells aren't projected on, so their neighbours' counts and shares take in part of that weight.", "These states are calculated without spin–orbit coupling, which would split Au 5d and Sn 5p."], "structure": {"cell": {"a": 6.963, "c": 3.384}, "sites": [["Cu", "4g", 0.1342, 0.6342, 0], ["Au", "4h", 0.342, 0.842, 0.5], ["Sn", "2a", 0, 0, 0]], "relaxed_in": "r²SCAN", "starting_structure": "a calculated one from the Alexandria database"}, "values": {"filled_shells": {"Cu 3d": {"electrons_per_atom": 9.8, "centre_eV": -2.92, "lower_mark_eV": -4.8, "upper_mark_eV": -2.0}, "Au 5d": {"electrons_per_atom": 9.7, "centre_eV": -4.77, "lower_mark_eV": -6.2, "upper_mark_eV": -2.6}, "Sn 5s": {"electrons_per_atom": 1.7, "centre_eV": -7.3, "lower_mark_eV": -10.2, "upper_mark_eV": -1.5}, "Sn 5p": {"electrons_per_atom": 2.9, "centre_eV": -3.96, "lower_mark_eV": -7.4, "upper_mark_eV": -0.6}}, "states_at_the_fermi_level_per_eV_per_atom": 0.25, "mean_states_per_eV_per_atom_in_ranges_from_the_fermi_level": {"−1.5 to 0 eV": 0.34, "−0.3 to 0 eV": 0.27, "0 to 0.3 eV": 0.23, "0 to 1.5 eV": 0.26}, "shares_at_the_fermi_level_percent": {"Sn 5p": 32, "Cu 3d": 12, "Au 5d": 10, "Sn 5s": 6, "the rest": 39}, "states_at_the_fermi_level_per_eV_per_atom_of_its_element": {"Cu 3d": 0.072, "Au 5d": 0.064, "Sn 5s": 0.077, "Sn 5p": 0.4}}, "ground_state": {"method": "r²SCAN", "program": "our DFT code", "energy_above_hull_meV_per_atom": 89, "magnetic_order": "none"}, "notes_on_the_results": {"notes": ["Within 1.5 eV of the Fermi level the density of states, per eV and atom and averaged over about 0.1 eV, is highest (0.47) at the lower end of that range. Within 1.5 eV of the Fermi level it is lowest (0.17) at +0.45 eV."]}, "run_times": {"this_property": ["Our DFT code, r²SCAN single point with density of states (10 atoms, 275 k-points, 1,900-point k-mesh for the density of states): 11 s on 16 vCPUs (AMD EPYC)."]}}